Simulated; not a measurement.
{"formula": "Hf4ZrPd", "space_group": "P4/mmm", "property": "relaxed structure and formation energy", "method": {"name": "r²SCAN", "program": "dft", "known_error": "On alloys and other crystals with few anions or none in our tests, it missed measured formation enthalpies by 0.05 eV per atom and volumes by 1.5% on average. Its competing phases and elements may have used any of our builds. Put on one zero, their energies agreed within 0.13 meV per atom in nine of ten, but about one magnetic run in fifty ended in another state."}, "notes": ["A learned potential took the relaxation's first steps, and DFT finished it. No distortion of lower symmetry was looked for, except any that an order of spins or orbitals brings, so the crystal may be unstable against one.", "The values with spin–orbit coupling rest on a further run, with no atom moved. All the others leave it out.", "The hull is built from a list of measured and predicted phases of these elements, in the same method. Most of those were relaxed by a learned potential and then loosely by DFT, which in a few left the potential's cell as it was.", "In our tests the cohesive energies of 22 transition metals missed by 0.4 eV per atom on average, and a compound carries its elements' errors in proportion.", "The states at the Fermi level are averaged over about 0.1 eV.", "A label such as Hf1 counts that element's sites, in the structure's order.", "The formation energy is relative to hcp Hf, ω-Zr (lower in r²SCAN than its usual form) and fcc Pd (ferromagnetic in r²SCAN, unlike the real metal; the moments lower that metal by about 10 meV per Pd atom).", "Our list of phases has no other structure of this formula, so none was compared."], "structure": {"cell": {"a": 3.182, "c": 12.468}, "sites": [["Hf", "2g", 0, 0, 0.3556], ["Hf", "2h", 0.5, 0.5, 0.1865], ["Zr", "1a", 0, 0, 0], ["Pd", "1d", 0.5, 0.5, 0.5]], "relaxed_in": "r²SCAN", "before_relaxation": {"source": "a calculated one from the Alexandria database", "space_group": "P4/mmm", "cell": {"a": 3.201, "c": 12.4}, "sites": [["Hf", "2g", 0, 0, 0.3547], ["Hf", "2h", 0.5, 0.5, 0.1849], ["Zr", "1a", 0, 0, 0], ["Pd", "1d", 0.5, 0.5, 0.5]]}}, "values": {"formation_energy_eV_per_atom": -0.215, "energy_above_hull_meV_per_atom": 49, "cohesive_energy_eV_per_atom": 6.09, "band_gap_eV": 0.0, "states_at_fermi_level_per_eV_per_atom": 0.92, "unenhanced_sommerfeld_coefficient_mJ_per_K2_per_mol_of_atoms": 2.17, "density_g_per_cm3": 11.99, "volume_Å3_per_atom": 21.04, "magnetic_order": "none", "formation_energy_with_spin_orbit_eV_per_atom": -0.218, "band_gap_with_spin_orbit_eV": 0.0, "states_at_fermi_level_with_spin_orbit_per_eV_per_atom": 0.93, "dimensions_of_bonding": 3, "is_polar": false, "nearest_neighbours_Å": {"Hf–Pd": 2.88, "Hf–Hf": 3.08, "Zr–Zr": 3.18}, "neighbours": {"Hf1": "4 Pd at 2.88 Å and 9 Hf (4 at 3.08, 4 at 3.18 and 1 at 3.60 Å)", "Hf2": "8 Hf (4 at 3.08 and 4 at 3.18 Å) and 4 Zr at 3.24 Å [cuboctahedron]", "Zr": "4 Zr at 3.18 Å and 8 Hf at 3.24 Å [cuboctahedron]", "Pd": "8 Hf at 2.88 Å and 4 Pd at 3.18 Å [distorted cuboctahedron]"}, "lowest_mixture_of_other_formulas": [{"formula": "Hf2Pd", "space_group": "I4/mmm", "share_of_atoms": 0.5, "formation_energy_eV_per_atom": -0.514, "structure_is_from": "the Materials Project"}, {"formula": "HfZr2", "space_group": "P6/mmm", "share_of_atoms": 0.25, "formation_energy_eV_per_atom": -0.03, "structure_is_from": "OQMD"}, {"formula": "Hf", "share_of_atoms": 0.25}], "energy_above_that_mixture_meV_per_atom": 49}, "notes_on_the_results": {"notes": ["No lower state came from starting with parallel or opposed spins."]}, "run_times": {"relaxation_and_ground_state": ["The learned potential PET-MAD, first guess at the structure, which DFT may not use (6 atoms): 8 s on 4 vCPUs (Intel Xeon).", "r²SCAN single point, 19 runs: from 10 s (6 atoms, 256 k-points, light settings) to 43 s (12 atoms, 128 k-points, spin-polarised, light settings) on 4 vCPUs (AMD EPYC), summing to 6.5 min.", "r²SCAN relaxation (6 atoms, 288 k-points, 6 steps): 27 s on 4 vCPUs (AMD EPYC).", "r²SCAN single point with band energies (6 atoms, 392 k-points, bands at 198 k-points): 25 s on 4 vCPUs (AMD EPYC).", "r²SCAN single point with density of states (6 atoms, 243 k-points, 1,944-point k-mesh for the density of states): 18 s on 4 vCPUs (AMD EPYC).", "r²SCAN+SOC single point with density of states (6 atoms, 243 k-points, 1,944-point k-mesh for the density of states): 23 s on 16 vCPUs (AMD EPYC).", "Together these used 37 vCPU-minutes."]}}